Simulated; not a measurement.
{"formula": "NiCoSnF6", "space_group": "P312", "property": "relaxed structure and formation energy", "method": {"name": "r²SCAN+U (U = 2.4 eV on Ni and 2.3 eV on Co)", "program": "dft", "known_error": "On oxides and halides with a U in our tests, it missed measured formation enthalpies by 0.03 eV per atom and volumes by 1% on average. Its competing phases and elements may have used any of our builds. Put on one zero, their energies agreed within 0.13 meV per atom in nine of ten, but about one magnetic run in fifty ended in another state."}, "notes": ["A learned potential took the relaxation's first steps, and DFT finished it. No distortion of lower symmetry was looked for, except any that an order of spins or orbitals brings, so the crystal may be unstable against one.", "The values with spin–orbit coupling rest on a further run, with no atom moved and the spins started along c. All the others leave it out.", "The hull is built from a list of measured and predicted phases of these elements, in the same method. Most of those were relaxed by a learned potential and then loosely by DFT, which in a few left the potential's cell as it was.", "The energies of the metals with a U, and of O₂, F₂ and Cl₂, each have a shift that is fitted to measured formation enthalpies.", "In our tests on fluorides of Cr and Co, the method favoured the metal's higher valence by about 0.2 eV per metal atom, which bears on the energy above the hull.", "Through its 6 F, Ni shares edges with 3 Co, and corners with 6 Sn. Through its 6 F, Co shares edges with 3 Ni, and corners with 6 Sn. Through its 6 F, Sn shares corners with 6 Ni and 6 Co.", "The formation energy is relative to Ni's fitted energy, Co's fitted energy, grey Sn and F₂'s fitted energy.", "Our list of phases has no other structure of this formula, so none was compared.", "Its gap is called direct or indirect in the zone of the magnetic cell, which is twice as large as the crystal's primitive cell and folds its bands.", "In our tests on five chlorides and bromides, the gap in r²SCAN with a U was up to 1.5 eV too narrow. We have tested no fluoride, whose gap may be several eV too narrow.", "r²SCAN+U can choose the wrong magnetic order, or give one to a crystal that really has none."], "caution": "Some of these results are doubtful; see the notes after them.", "structure": {"cell": {"a": 5.327, "c": 5.112}, "sites": [["Ni", "1a", 0, 0, 0], ["Co", "1c", "1/3", "2/3", 0], ["Sn", "1f", "2/3", "1/3", 0.5], ["F", "6l", 0.0232, 0.3285, 0.2133]], "relaxed_in": "r²SCAN+U (U = 2.4 eV on Ni and 2.3 eV on Co)", "before_relaxation": {"source": "a calculated one from the Alexandria database", "space_group": "P312", "cell": {"a": 5.389, "c": 5.142}, "sites": [["Ni", "1a", 0, 0, 0], ["Co", "1c", "1/3", "2/3", 0], ["Sn", "1f", "2/3", "1/3", 0.5], ["F", "6l", 0.0244, 0.3294, 0.2143]]}}, "values": {"formation_energy_eV_per_atom": -2.307, "energy_above_hull_meV_per_atom": 57, "band_gap_eV": 3.42, "gap_is_direct": true, "least_direct_gap_eV": 3.42, "density_g_per_cm3": 4.63, "volume_Å3_per_atom": 13.96, "magnetic_order": "antiferromagnetic", "kind_of_order_is_decided_in_this_method": true, "net_moment_μB_per_formula_unit": 0.0, "formation_energy_with_spin_orbit_eV_per_atom": -2.302, "band_gap_with_spin_orbit_eV": 3.41, "dimensions_of_bonding": 3, "is_polar": false, "nearest_neighbours_Å": {"Ni–F": 2.01, "Co–F": 2.05, "Sn–F": 2.41}, "neighbours": {"Ni": "6 F at 2.01 Å [NiF₆ octahedron, angles 82 to 93°]", "Co": "6 F at 2.05 Å [CoF₆ octahedron, angles 81 to 94°]", "Sn": "6 F at 2.41 Å [SnF₆ octahedron, angles 87 to 94°]", "F": "1 Ni at 2.01 Å, 1 Co at 2.05 Å (Ni–F–Co 99°) and 1 Sn at 2.41 Å"}, "shortest_distances_of_other_pairs_Å": {"Ni–Co": 3.08, "Ni–Sn": 4.0, "Co–Sn": 4.0}, "lowest_mixture_of_other_formulas": [{"formula": "CoF2", "space_group": "P4_2/mnm", "share_of_atoms": 0.333, "formation_energy_eV_per_atom": -2.363, "structure_is_from": "the Materials Project"}, {"formula": "NiF2", "space_group": "P4_2/mnm", "share_of_atoms": 0.333, "formation_energy_eV_per_atom": -2.309, "structure_is_from": "the Materials Project"}, {"formula": "SnF2", "space_group": "Pbcn", "share_of_atoms": 0.333, "formation_energy_eV_per_atom": -2.42, "structure_is_from": "our own calculations"}], "energy_above_that_mixture_meV_per_atom": 57}, "notes_on_the_results": {"notes": ["The SnF₂ in the mixture lies 4 meV per atom below a measured form, which is in space group C2/c (COD 1523455).", "Occupations of the d shells' natural orbitals, out of 1 for each spin, with U = 2.3 eV on Co and 2.4 eV on Ni: Ni, majority 1.00 × 5 and minority 1.00 × 3, 0.10 × 2; Co, majority 1.00 × 5 and minority 1.00 × 2, 0.09 × 2, 0.03.", "The electrons with a U may settle in several states, and this is the lowest that a search found in this cell."]}, "run_times": {"relaxation_and_ground_state": ["The learned potential PET-OMat, first guess at the structure, which DFT may not use (9 atoms): 8 s on 4 vCPUs (AMD EPYC).", "r²SCAN+U single point (9 atoms, 81 k-points, spin-polarised): 23 s on 4 vCPUs (AMD EPYC).", "r²SCAN+U search for the lowest filling of the orbitals, 2 runs (spin-polarised, light settings): 9 s (18 atoms, 12 k-points) and 32 s (9 atoms, 3×3×3 k-mesh) on 4 vCPUs (AMD EPYC).", "r²SCAN+U single point, 17 runs: from 9 s (9 atoms, 81 k-points, spin-polarised, light settings) to 35 s (18 atoms, 48 k-points, spin-polarised, light settings) on 4 vCPUs (AMD EPYC), summing to 4.9 min.", "r²SCAN+U single point (18 atoms, 196 k-points, spin-polarised): 14 s on 16 vCPUs (AMD EPYC).", "r²SCAN+U relaxation (9 atoms, 81 k-points, spin-polarised, 7 steps): 25 s on 4 vCPUs (AMD EPYC).", "r²SCAN+U single point with band energies, 3 runs (18 atoms, 196 k-points, spin-polarised): from 17 s (bands at 42 k-points) to 20 s (bands at 36 k-points) on 16 vCPUs (AMD EPYC), summing to 56 s.", "r²SCAN+U single point with band energies (18 atoms, 32 k-points, bands at 10 k-points, spin-polarised): 20 s on 4 vCPUs (AMD EPYC).", "r²SCAN+U+SOC single point with band energies (18 atoms, 32 k-points, bands at 10 k-points): 55 s on 16 vCPUs (AMD EPYC).", "Together these used 61 vCPU-minutes."]}}